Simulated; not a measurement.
{"formula": "C10H8BrNO2", "space_group": "P-1", "property": "effective masses", "method": {"name": "r²SCAN+rVV10 without spin–orbit coupling or phonons, as the bare bands' conductivity masses, averaged over each edge's carriers at 300 K", "program": "The DFT code and BoltzTraP2 26.3.1", "known_error": "We have no test on crystals of molecules or on bands as narrow as its electrons', whose masses depend strongly on the functional, and whose real carriers often hop as small polarons."}, "notes": ["A carrier's mass is the harmonic mean over directions.", "The distance to the next band is the least at one k-point, among the states within 0.1 eV of the edge.", "Coordinates of k are in the reciprocal axes of the conventional cell.", "The remaining notes are on the crystal's structure and ground state.", "In a crystal of molecules, the gap in r²SCAN+rVV10 was typically 35 to 45% narrower than by G₀W₀ in our tests."], "values": {"electron_mass_mₑ": 4.8, "electron_masses_by_direction_mₑ": {"at 28° from [111]": 3.6, "at 4° from [10−1]": 4.3, "at 15° from [1−10]": 9.1}, "electron_density_of_states_mass_mₑ": 6.2, "effective_density_of_conduction_states_at_300_K_per_cm3": 3.8e+20, "conduction_bottom_at": "near k = (0.41, 0.3, −0.59)", "distance_to_the_next_conduction_band_eV": 0.01, "hole_mass_mₑ": 1.9, "hole_masses_by_direction_mₑ": {"at 7° from a": 1.4, "at 14° from [111]": 1.8, "at 10° from [01−1]": 3.0}, "hole_density_of_states_mass_mₑ": 1.8, "effective_density_of_valence_states_at_300_K_per_cm3": 6.1e+19, "valence_top_at": "zone-boundary point k = (0.5, 0, −0.5)", "distance_to_the_next_valence_band_eV": 0.31}, "structure": {"cell": {"a": 5.573, "b": 9.665, "c": 9.687, "alpha": 116.5, "beta": 92.76, "gamma": 100.35}, "sites": [["C", "2i", 0.0261, 0.2775, 0.2109], ["C", "2i", 0.0203, 0.1866, 0.732], ["C", "2i", 0.0444, 0.4417, 0.7278], ["C", "2i", 0.0557, 0.6722, 0.2234], ["C", "2i", 0.0736, 0.4285, 0.201], ["C", "2i", 0.1958, 0.156, 0.6321], ["C", "2i", 0.2048, 0.8419, 0.8879], ["C", "2i", 0.2193, 0.4086, 0.625], ["C", "2i", 0.2367, 0.4685, 0.116], ["C", "2i", 0.2869, 0.2654, 0.5791], ["H", "2i", 0.0114, 0.2965, 0.3305], ["H", "2i", 0.0557, 0.8984, 0.2285], ["H", "2i", 0.1791, 0.218, 0.1788], ["H", "2i", 0.2591, 0.047, 0.593], ["H", "2i", 0.3038, 0.6636, 0.0647], ["H", "2i", 0.2986, 0.4916, 0.5836], ["H", "2i", 0.3578, 0.4007, 0.0446], ["H", "2i", 0.391, 0.0513, 0.9403], ["O", "2i", 0.2292, 0.976, 0.88], ["O", "2i", 0.3576, 0.8184, 0.9666], ["N", "2i", 0.2279, 0.6146, 0.13], ["Br", "2i", 0.4846, 0.7916, 0.5669]], "relaxed_in": "r²SCAN+rVV10", "starting_structure": "a measured one from the Crystallography Open Database"}, "ground_state": {"method": "r²SCAN+rVV10", "program": "dft", "energy_above_hull_meV_per_atom": 243, "magnetic_order": "none"}, "notes_on_the_results": {"notes": ["The remaining notes are on the crystal's structure and ground state.", "Its volume ends 6% smaller than in the measured structure from which it began. The calculation leaves out thermal and zero-point expansion."]}, "run_times": {"this_property": ["r²SCAN+rVV10 single point with band energies, 6 runs (44 atoms, 36 k-points): from 6 s (bands at 1 k-point) to 41 s (bands at 320 k-points) on 16 vCPUs (AMD EPYC), summing to 2.3 min.", "BoltzTraP2, band interpolation and Boltzmann transport (44 atoms, 6 bands, 603 irreducible k-points): 5 s on 4 vCPUs (AMD EPYC).", "Together these used 38 vCPU-minutes."]}}